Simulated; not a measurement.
{"fragment": "SiIN(C(CH3)(NCH(CH3)2))(CH(CH3)2)", "formula": "SiC8H17N2I", "face": "NiSi(010)", "about": "Part of a network of reactions for the thermal atomic layer deposition of NiSi on itself. The slab was cut from the crystal at rev-vdW-DF2's lattice (a = 5.156, b = 3.364, c = 5.600 Å), and is 6.7 Å thick, with its lowest 40% of atoms held and Ni and Si outermost. In rev-vdW-DF2 its surface energy is 16% above that of the lowest face that was tried, (111), at chemical potentials midway between those of the film's equilibria with its two neighbouring solids. In rev-vdW-DF2's tests of this slab with Cl, CO and an adatom, a finer k-mesh than the energies' moved an energy of adsorption by up to 0.01 eV (0.9%), a wider cell (where the site was the same) by 0.05 eV (3.9%), and more held layers by 0.03 eV (2.3%), where the percentages are of those energies' mean size. Large adsorbates in the wide cell also shift the top atoms sideways, by up to 0.5 Å, which those tests don't cover. ", "method": "Plane-wave PAW DFT. rev-vdW-DF2 made the structures and vibrations, from starts that learned potentials proposed, and r²SCAN+rVV10, optB88-vdW and RPBE are single points on those structures. optB88-vdW is close kin to rev-vdW-DF2, so their agreement shows little, and RPBE has no dispersion, so it binds large fragments too weakly. A star marks what is adsorbed. Each fragment is alone in its cell on a clean face, where a film that grows is crowded and rough. Energies are electronic, with no zero-point energy unless they say so. The slab is Ni60Si60, with its lowest 48 atoms held, in a cell of 1.73 nm² by 25 Å, with a dipole correction. Its k-mesh is 2×2 shifted for structures and 3×3 shifted for energies, which are extrapolated from a Gaussian smearing of 0.2 eV. Each energy had a search for lower electronic states. rev-vdW-DF2's also tested for a magnet, and the other methods have spin only where it found one. Free molecules and solids were relaxed in rev-vdW-DF2 too, in cells and meshes of their own, and each method has one cutoff for them and the slab. Atoms count as bonded within 1.22 times the sum of their covalent radii plus 0.1 Å, and hollows of different stacking aren't told apart. Wavenumbers are with the slab held still, so by the reduced mass the stretch of a bond to one of its atoms is too low, by up to about half where that atom is much the lighter.", "search": "The learned potential PET-MAD relaxed 112 starts, which were made by docking it at random sites. It then tried 96 changes to the lowest. Another learned potential relaxed 144 more starts. DFT relaxed 4 of the proposed structures.", "known_errors": ["Against 9 binding energies of H, O and small molecules on Ru, Rh and Ir, derived from measurements, the mean absolute error was 0.33 eV (29% of the mean size) in rev-vdW-DF2, 0.49 (43%) in r²SCAN+rVV10, 0.33 (29%) in optB88-vdW and 0.29 (25%) in RPBE. In rev-vdW-DF2, all of them were too strong. RPBE's error is mostly that of NH₃ and two alkanes, which it binds too weakly or not at all. In rev-vdW-DF2, 7 differences between them of over 0.2 eV (0.61 on average) were 25% off, and 100% had the right sign. So rev-vdW-DF2 missed our pass mark (0.2 eV and 25%, with differences under 50% off and 85% right in sign). Trends between faces are barely tested. No measured case had a halogen, a precursor or a large ligand, or was on Mo or a compound.", "A random 75 early fragments were searched again, about three times as hard and from another seed. In rev-vdW-DF2 that found a state over 0.1 eV lower (3% of a mean formation energy) in 6 of them, by at most 0.8 eV. The larger ones among them had had about 50 to 65 starts on PET-MAD, where later ones have 112."], "first_starts_that_became_something_else_on_PET-MAD": {"SiN(C(CH3)(NCH(CH3)2))(CH(CH3)2)* + I*": 23, "[CH3][CH]([CH3])[N]1[C]2([CH3])[N]([CH]([CH3])[CH3])[Si]12[I]*": 11, "iPr-amd* + SiI*": 3, "cyclo[C(CH3)N(CH(CH3)2)SiIN(CH(CH3)2)]*": 3, "others": 4}, "formation_energy_eV": {"reaction": "8 CH4(g) + 2 NH3(g) + SiH4(g) + HI(g) → SiIN(C(CH3)(NCH(CH3)2))(CH(CH3)2)* + 13 H2(g)", "rev-vdW-DF2": 3.28, "r²SCAN+rVV10": 3.91, "optB88-vdW": 3.2, "signs": "agree"}, "in_rev-vdW-DF2": {"bonded": "N to 1 Si; Si to 2 Si; I to 1 Ni", "bonds_to_the_slab_Å": {"N6–Si(s)": [1.84], "Si18–Si(s)": [2.35, 2.36], "I19–Ni(s)": [2.81]}, "own_bonds_Å": {"C1–C5": 1.5, "C5–N6": 1.38, "N6–C7": 1.5, "C7–C9": 1.53, "C7–C13": 1.52, "C5–N17": 1.34, "N17–Si18": 1.89, "Si18–I19": 2.65, "N17–C20": 1.5, "C20–C22": 1.53, "C20–C26": 1.52}, "bader_charge_e": -0.59, "bader_charges_e": {"C1": 0.0, "C5": 0.94, "N6": -1.38, "C7": 0.31, "C9": 0.01, "C13": 0.02, "N17": -1.34, "Si18": 0.71, "I19": -0.37, "C20": 0.31, "C22": 0.03, "C26": 0.0}, "work_function_eV": {"clean": 5.02, "with_it": 3.83}, "d_band_centre_of_the_bonded_atoms_when_clean_eV": -1.77, "largest_move_of_a_slab_atom_Å": 0.45, "poses_and_their_eV_above_it_on_the_structures_mesh": [["N to 1 Si; Si to 2 Si; I to 1 Ni", 0.0], ["N to 1 Ni; Si to 2 Si; I to 1 Ni", 0.14], ["C to 1 Ni; N to 1 Si; N to 1 Ni; Si to 1 Ni and 2 Si", 0.16]], "structure_Å": "C1 0.00 0.00 2.98; H2 -0.15 1.09 2.89; H3 -0.08 -0.27 4.05; H4 -0.81 -0.51 2.45; C5 1.32 -0.48 2.45; N6 1.34 -1.65 1.72; C7 1.80 -2.93 2.36; H8 2.11 -3.57 1.51; C9 0.62 -3.58 3.08; H10 0.33 -3.00 3.97; H11 -0.26 -3.67 2.42; H12 0.89 -4.60 3.41; C13 2.99 -2.81 3.31; H14 3.88 -2.36 2.82; H15 2.75 -2.23 4.21; H16 3.28 -3.82 3.62; N17 2.47 0.16 2.74; Si18 3.90 0.11 1.52; I19 6.24 -0.14 2.73; C20 2.47 1.16 3.86; H21 1.43 1.47 4.02; C22 2.97 0.47 5.14; H23 2.96 1.19 5.97; H24 4.00 0.10 5.01; H25 2.32 -0.38 5.41; C26 3.27 2.43 3.55; H27 4.34 2.23 3.41; H28 3.18 3.11 4.41; H29 2.89 2.95 2.67; Si(s) 0.39 -1.76 0.14; Si(s) 3.77 1.93 0.03; Si(s) 3.97 -1.69 -0.01; Ni(s) 7.35 -0.20 0.14"}, "run_times": ["a search for a fragment's poses with the learned potential PET-MAD (149 atoms): 1,846 s on 16 vCPUs (Intel Xeon).", "relaxations with a learned potential, and not DFT (149 atoms): 36 s on one shared H100.", "rev-vdW-DF2 relaxation of a slab, 5 runs (120 to 149 atoms): 128 to 681 s each on 16 vCPUs (AMD EPYC, Intel Xeon).", "rev-vdW-DF2 single point on a slab, with a search for lower electronic states, 3 runs (120 to 149 atoms): 95 to 746 s each on 16 vCPUs (AMD EPYC, Intel Xeon).", "r²SCAN+rVV10 single point on a slab, with a search for lower electronic states, 2 runs (120 to 149 atoms): 420 to 472 s each on 16 vCPUs (Intel Xeon).", "optB88-vdW single point on a slab, with a search for lower electronic states, 2 runs (120 to 149 atoms): 124 to 185 s each on 16 vCPUs (AMD EPYC, Intel Xeon).", "RPBE single point on a slab, with a search for lower electronic states, 2 runs (120 to 149 atoms): 112 to 119 s each on 16 vCPUs (AMD EPYC, Intel Xeon).", "rev-vdW-DF2 force constants of an adsorbate by finite differences in the DFT code, 5 runs (149 atoms): 1,059 to 3,724 s each on 16 vCPUs (AMD EPYC, Intel Xeon)."]}